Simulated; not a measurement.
{"formula": "SrLa2GaN", "space_group": "P4/mmm", "property": "plasma frequency and Fermi velocity", "method": {"name": "r²SCAN+rVV10", "program": "The DFT code and BoltzTraP2 26.3.1", "known_error": "In our tests on 28 metals, its plasma frequencies missed the measured ones by 13% in the median and were mostly too high, most of all in the magnets Fe and FeSn, at 1.7 and 2.6 times the measured."}, "notes": ["BoltzTraP2 interpolated the bands from 364 irreducible k-points. The sums over the Fermi surface are at 300 K, without spin–orbit coupling. The plasma frequency is Drude's, unscreened. All electrons are taken to have one mean free path λ, which isn't calculated. Correlations that make electrons heavier are left out."], "values": {"plasma_frequency_eV": 2.32, "rms_fermi_velocity_1e5_m_per_s": 3.2, "resistivity_times_mean_free_path_1e-16_ohm_m2": 31.0, "lowest_plasma_frequency_eV": 2.31, "highest_plasma_frequency_eV": 2.33, "resistivity_times_mean_free_path_along_best_axis_1e-16_ohm_m2": 30.8, "resistivity_times_mean_free_path_along_worst_axis_1e-16_ohm_m2": 31.1}, "structure": {"cell": {"a": 5.056, "c": 5.131}, "sites": [["Sr", "1a", 0, 0, 0], ["La", "2e", 0, 0.5, 0.5], ["Ga", "1c", 0.5, 0.5, 0], ["N", "1b", 0, 0, 0.5]], "relaxed_in": "r²SCAN+rVV10", "starting_structure": "a calculated one from the Alexandria database"}, "ground_state": {"method": "r²SCAN+rVV10", "program": "dft", "energy_above_hull_meV_per_atom": 54, "magnetic_order": "none"}, "notes_on_the_results": {"notes": ["The plasma frequency is 2.33 eV in the ab plane and 2.31 along c, with a root mean square of 2.32. On their own k-mesh, these sums have 0.53 states per eV and atom at the Fermi level.", "The resistivity times λ is 31.1 × 10⁻¹⁶ Ω m² in the ab plane and 30.8 along c, with a harmonic mean of 31.0."]}, "run_times": {"this_property": ["r²SCAN+rVV10 single point with band energies, 2 runs (5 atoms, 320 k-points): 12 s (bands at 70 k-points) and 13 s (bands at 150 k-points) on 4 vCPUs (AMD EPYC).", "r²SCAN+rVV10 single point with band energies, 3 runs (5 atoms, 320 k-points): from 7 s (bands at 320 k-points) to 19 s (bands at 364 k-points) on 16 vCPUs, summing to 34 s.", "BoltzTraP2, band interpolation and Boltzmann transport, 3 runs (5 atoms, 5 bands): from 4 s (70 irreducible k-points) to 5 s (364 irreducible k-points) on 4 vCPUs (AMD EPYC), summing to 13 s.", "Together these used 12 vCPU-minutes."]}}